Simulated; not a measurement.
{"formula": "PdCrS2", "space_group": "P6_3/mmc", "property": "electric field gradients and quadrupole couplings", "method": {"name": "r²SCAN", "program": "dft", "known_error": "In our tests on 74 crystals, none a known magnet or with a U, 83 quadrupole couplings lay typically 10% from the measured ones, but small ones can be far off, and in four salts with nearly degenerate d orbitals Fe's Mössbauer splittings were mostly 1.6 to 3 times too large."}, "notes": ["The gradients are for atoms at rest. Vzz is the tensor's principal value of largest size. A coupling is the size of eQVzz/h, for the isotope's tabulated quadrupole moment Q (Stone, IAEA, INDC(NDS)-0833, 2021).", "The gradients are those of the magnetic state, whose order, uneven filling of the orbitals or slight distortion can give a site a gradient or an asymmetry that the structure's symmetry forbids. Where it makes a site's atoms differ, the largest is given. An NQR line leaves out the hyperfine field of that order, which would split it.", "The remaining notes are on the crystal's structure and ground state.", "Without a U, r²SCAN can turn an insulating sulfide or selenide with moments into a metal, as r²SCAN did GaV₄S₈ in our tests, though most such metals had no gap in HSE06 either.", "r²SCAN can give a metal moments that are too large, or that the real one lacks, and can choose the wrong order."], "caution": "Some of these results are doubtful; see the notes after them.", "structure": {"cell": {"a": 3.189, "c": 14.827}, "sites": [["Pd", "2a", 0, 0, 0], ["Cr", "2c", "1/3", "2/3", 0.25], ["S", "4e", 0, 0, 0.1536]], "relaxed_in": "r²SCAN", "starting_structure": "a calculated one from the Alexandria database"}, "values": {"sites": {"Pd": {"Vzz_1e21_V_per_m2": null}, "Cr": {"Vzz_1e21_V_per_m2": -0.68, "asymmetry": 0.26, "isotope": "53Cr", "quadrupole_coupling_size_MHz": 2.47, "highest_NQR_line_MHz": 1.25}, "S": {"Vzz_1e21_V_per_m2": -1.49, "asymmetry": 0.02, "Vzz_axis": "at 82° to its shortest bond (to Pd)", "isotope": "33S", "quadrupole_coupling_size_MHz": 2.51, "highest_NQR_line_MHz": 1.25}}}, "ground_state": {"method": "r²SCAN", "program": "dft", "energy_above_hull_meV_per_atom": 216, "magnetic_order": "antiferromagnetic"}, "notes_on_the_results": {"notes": ["In 10²¹ V/m², Vzz comes out as −2.82 (asymmetry 0.20) at Pd. That isn't given as a value, since it's what is left of large parts that cancel, on which our codes have disagreed.", "Among the atoms of S, Vzz lies along 2 different directions.", "By Löwdin's projections, S's p orbital along the axis of Vzz holds 1.50 electrons, and the two across it 1.48 each on average. These counts move charge from anions to cations, so they compare only between sites with like neighbours, and to about 0.03 electron. In our tests an imbalance of under 0.2 electron followed the gradient poorly.", "At Cr, a coarser mesh of k-points may change the gradient by up to a quarter, or by 0.04 × 10²¹ V/m² where it is small.", "The remaining notes are on the crystal's structure and ground state.", "In its magnetic order, a distortion strains the crystal by up to 0.9% and shifts atoms by up to 0.03 Å, which is averaged out in the structure that is given."]}, "run_times": {"this_property": ["r²SCAN single point with electric field gradients, 2 runs (16 atoms, spin-polarised): 41 s (336 k-points) and 56 s (672 k-points) on 16 vCPUs (AMD EPYC).", "r²SCAN single point (16 atoms, 512 k-points, spin-polarised): 53 s on 16 vCPUs (AMD EPYC).", "Together these used 40 vCPU-minutes."]}}